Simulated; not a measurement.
{"formula": "SrGeO4H2", "space_group": "I-42d", "property": "infrared spectrum", "method": {"name": "r²SCAN, from the harmonic vibrations at Γ and the Born charges", "program": "dft", "known_error": "In our tests of r²SCAN on 200 measured infrared and Raman lines of 41 crystals, half of the frequencies were within 1.6% and nine in ten within 7%, soft ones worst, but no intensity was compared with a measurement."}, "notes": ["By symmetry, the optical modes are 4A1 + 6B1, seen in Raman spectra alone; 6B2 + 12E, seen in both Raman and infrared spectra; and 5A2, seen in neither.", "Only a few kinds of bond are examined in naming a mode's motion, so it may also stretch others.", "The lines are at their harmonic, transverse frequencies, and a negative one is imaginary. Stability away from Γ wasn't calculated. Intensities are areas, averaged over directions and for a mole of the formula as it's written. A relative one has the largest as 100, and is null where symmetry forbids the line. Brackets give the direction of the field that is absorbed. Only the main shares of the kinetic energy are given.", "The remaining notes are on the crystal's structure and ground state.", "A real form can lie above another if it is made at high pressure or temperature. DFT can also misrank two forms, as r²SCAN puts rutile above anatase, and hcp Co above bcc.", "The gap in r²SCAN is typically 20 to 30% too narrow, by our tests."], "caution": "Some of these results are doubtful; see the notes after them.", "structure": {"cell": {"a": 7.329, "c": 6.723}, "sites": [["Sr", "4a", 0, 0, 0], ["Ge", "4b", 0, 0, 0.5], ["O", "16e", 0.0871, 0.172, 0.3438], ["H", "8d", 0.6747, 0.25, 0.125]], "relaxed_in": "r²SCAN", "starting_structure": "a calculated one from the Materials Project"}, "values": {"infrared_active_lines": 18, "strongest_line_cm-1": null, "as_calculated_for_the_unstable_structure": {"strongest_line_cm-1": null, "its_intensity_km_per_mol": null, "total_intensity_km_per_mol": 16986, "highest_polar_longitudinal_frequency_cm-1": 1419, "lines": [{"frequency_cm-1": -791, "symmetry": "E (⊥ c)", "relative_intensity": 100, "raman_active": true, "kinetic_energy": "H 80%", "motion": "stretches O–H antisymmetrically"}, {"frequency_cm-1": -705, "symmetry": "B2 (∥ c)", "relative_intensity": 0, "raman_active": true, "kinetic_energy": "H 77%", "motion": "stretches O–H antisymmetrically"}, {"frequency_cm-1": 116, "symmetry": "E (⊥ c)", "relative_intensity": 0, "raman_active": true, "kinetic_energy": "Ge 36%, O 34%, Sr 29%"}, {"frequency_cm-1": 124, "symmetry": "B1", "relative_intensity": null, "raman_active": true, "kinetic_energy": "Sr 74%, Ge 19%"}, {"frequency_cm-1": 153, "symmetry": "E (⊥ c)", "relative_intensity": 1, "raman_active": true, "kinetic_energy": "Sr 77%, O 16%"}, {"frequency_cm-1": 166, "symmetry": "E (⊥ c)", "relative_intensity": 0, "raman_active": true, "kinetic_energy": "O 49%, Sr 35%"}, {"frequency_cm-1": 172, "symmetry": "A2", "relative_intensity": null, "raman_active": false, "kinetic_energy": "O 95%", "motion": "shifts HO₂ groups"}, {"frequency_cm-1": 177, "symmetry": "B1", "relative_intensity": null, "raman_active": true, "kinetic_energy": "Ge 44%, O 29%, Sr 26%"}, {"frequency_cm-1": 190, "symmetry": "B2 (∥ c)", "relative_intensity": 2, "raman_active": true, "kinetic_energy": "Sr 51%, O 44%"}, {"frequency_cm-1": 242, "symmetry": "E (⊥ c)", "relative_intensity": 2, "raman_active": true, "kinetic_energy": "O 67%, Ge 23%"}, {"frequency_cm-1": 257, "symmetry": "A1", "relative_intensity": null, "raman_active": true, "kinetic_energy": "O 100%"}, {"frequency_cm-1": 280, "symmetry": "B2 (∥ c)", "relative_intensity": 0, "raman_active": true, "kinetic_energy": "O 96%", "motion": "shifts HO₂ groups"}, {"frequency_cm-1": 302, "symmetry": "E (⊥ c)", "relative_intensity": 1, "raman_active": true, "kinetic_energy": "O 69%, Ge 20%", "motion": "shifts HO₂ groups"}, {"frequency_cm-1": 338, "symmetry": "A2", "relative_intensity": null, "raman_active": false, "kinetic_energy": "O 96%", "motion": "shifts HO₂ groups"}, {"frequency_cm-1": 339, "symmetry": "E (⊥ c)", "relative_intensity": 0, "raman_active": true, "kinetic_energy": "O 78%, Ge 16%"}, {"frequency_cm-1": 374, "symmetry": "B1", "relative_intensity": null, "raman_active": true, "kinetic_energy": "O 84%"}, {"frequency_cm-1": 393, "symmetry": "B2 (∥ c)", "relative_intensity": 0, "raman_active": true, "kinetic_energy": "O 66%, Ge 23%", "motion": "turns HO₂ groups"}, {"frequency_cm-1": 447, "symmetry": "A2", "relative_intensity": null, "raman_active": false, "kinetic_energy": "H 82%, O 18%", "motion": "stretches O–H antisymmetrically"}, {"frequency_cm-1": 595, "symmetry": "A1", "relative_intensity": null, "raman_active": true, "kinetic_energy": "O 99%", "motion": "stretches O–H symmetrically"}, {"frequency_cm-1": 600, "symmetry": "E (⊥ c)", "relative_intensity": 0, "raman_active": true, "kinetic_energy": "O 90%"}, {"frequency_cm-1": 610, "symmetry": "B1", "relative_intensity": null, "raman_active": true, "kinetic_energy": "O 88%"}, {"frequency_cm-1": 751, "symmetry": "A2", "relative_intensity": null, "raman_active": false, "kinetic_energy": "O 86%", "motion": "stretches Ge–O"}, {"frequency_cm-1": 758, "symmetry": "E (⊥ c)", "relative_intensity": 1, "raman_active": true, "kinetic_energy": "O 86%", "motion": "stretches Ge–O"}, {"frequency_cm-1": 767, "symmetry": "A1", "relative_intensity": null, "raman_active": true, "kinetic_energy": "O 99%", "motion": "stretches Ge–O"}, {"frequency_cm-1": 784, "symmetry": "E (⊥ c)", "relative_intensity": 8, "raman_active": true, "kinetic_energy": "O 65%, Ge 22%", "motion": "stretches Ge–O"}, {"frequency_cm-1": 787, "symmetry": "B1", "relative_intensity": null, "raman_active": true, "kinetic_energy": "O 88%", "motion": "stretches Ge–O"}, {"frequency_cm-1": 787, "symmetry": "B2 (∥ c)", "relative_intensity": 2, "raman_active": true, "kinetic_energy": "O 55%, Ge 28%, H 16%", "motion": "stretches Ge–O"}, {"frequency_cm-1": 1338, "symmetry": "A2", "relative_intensity": null, "raman_active": false, "kinetic_energy": "H 96%", "motion": "bends HO₂ groups"}, {"frequency_cm-1": 1348, "symmetry": "B2 (∥ c)", "relative_intensity": 1, "raman_active": true, "kinetic_energy": "H 97%", "motion": "bends HO₂ groups"}, {"frequency_cm-1": 1365, "symmetry": "E (⊥ c)", "relative_intensity": 1, "raman_active": true, "kinetic_energy": "H 96%", "motion": "bends HO₂ groups"}, {"frequency_cm-1": 1402, "symmetry": "A1", "relative_intensity": null, "raman_active": true, "kinetic_energy": "H 97%", "motion": "bends HO₂ groups"}, {"frequency_cm-1": 1410, "symmetry": "B1", "relative_intensity": null, "raman_active": true, "kinetic_energy": "H 97%", "motion": "bends HO₂ groups"}, {"frequency_cm-1": 1415, "symmetry": "E (⊥ c)", "relative_intensity": 0, "raman_active": true, "kinetic_energy": "H 96%", "motion": "bends HO₂ groups"}]}}, "ground_state": {"method": "r²SCAN", "program": "dft", "energy_above_hull_meV_per_atom": 16, "magnetic_order": "none"}, "notes_on_the_results": {"notes": ["The mode at 791i cm⁻¹ would give the strongest line if its frequency were real. No line or strength counts as a value, since the structure is unstable.", "The Born charges, as means over directions and each element's atoms, are 2.49 for Sr, 2.96 for Ge, −1.87 for O and 1.01 for H. A line's dipole needn't follow from the mean Born charges, since their principal values run from −2.43 to −1.30 for O and from 0.18 to 2.63 for H.", "An imaginary frequency means that in r²SCAN the crystal would distort along that vibration. Moving the atoms along the vibration at 791i cm⁻¹ would lower the space group to Cc or C2, or further, depending on how its components are combined.", "A proton lies in a short hydrogen bond, which harmonic vibrations describe poorly.", "The remaining notes are on the crystal's structure and ground state.", "The crystal lies 16 meV per atom above another structure of this formula, one from our own calculations in space group Cc."]}, "run_times": {"this_property": ["r²SCAN DFPT Γ-point phonons, permittivity and Born charges with their ground state (16 atoms, 4×4×4 k-mesh, further k-points of its own for the field's response): 25 s on 16 vCPUs (AMD EPYC)."]}}